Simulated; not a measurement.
{"formula": "SrYCuSi3", "space_group": "Fmmm", "property": "optical response and colour of a metal", "method": {"name": "r²SCAN", "program": "dft", "known_error": "In our tests on 21 metals, its reflectance near 633 nm missed the measured one by 4 percentage points in the median, but by 19 to 28 in copper, TiN and AuAl₂, and in an earlier test by 38 in VN."}, "notes": ["The spectrum is that of independent particles, without local fields or spin–orbit coupling. The free electrons' damping isn't calculated, but taken as 0.1 eV. The transitions between bands are smeared by 0.1 eV, and their lifetimes, which would smooth peaks and dips, are left out.", "A reflectance is a flat surface's at normal incidence, and the colour is that of its mirror reflection in daylight. They and ε are means over polarisations. The film is free-standing and has that mean ε, and the sunlight is AM1.5G. The sphere is far smaller than the wavelength, and a value for a range is a mean over photon energy. The dip is the lowest clear local minimum from 390 to 750 nm, and its place is only rough.", "The lowest plasmon is taken as the first energy at which ε₁ rises through zero with an ε₂ under 2, or under 5 if that zero is sharp. The strongest peak of energy loss can lie far higher. Over 8 eV ε₁ often grazes zero, so the plasmon can be many eV wide, and another zero could have counted. Its energy hasn't been tested against measurement."], "structure": {"cell": {"a": 8.047, "b": 8.622, "c": 14.138}, "sites": [["Sr", "8f", 0.25, 0.25, 0.25], ["Y", "8h", 0, 0.2406, 0], ["Cu", "8i", 0, 0, 0.334], ["Si", "8i", 0, 0, 0.164], ["Si", "16n", 0.2423, 0, 0.4179]], "relaxed_in": "r²SCAN", "starting_structure": "a calculated one from the Open Quantum Materials Database"}, "values": {"unscreened_plasma_energy_of_free_electrons_eV": 3.24, "least_unscreened_plasma_energy_over_polarisations_eV": 2.44, "polarisation_of_plasmon_and_onset": "along a", "lowest_plasmon_eV": 14.32, "interband_onset_eV": null, "reflectance_percent": {"450 nm": 40, "550 nm": 45, "633 nm": 45, "650 nm": 45}, "permittivity_at_633_nm": {"ε1": 7.1, "ε2": 16}, "dip_in_reflectance": {"wavelength_nm": 450, "reflectance_percent": 40}, "interband_ε2": {"0.5 eV": 14, "0.75 eV": 12, "1 eV": 17, "1.25 eV": 10, "1.5 eV": 15, "2 eV": 15, "3 eV": 14, "5 eV": 8.7}, "colour_CIELAB": {"L*": 72, "a*": -2, "b*": 4, "C*": 5}, "sunlight_absorbed_by_an_opaque_piece_percent": 55, "daylight_through_a_10_nm_film_percent": 28, "width_of_hyperbolic_range_eV": 0.0, "absorption_of_a_small_sphere_in_water_um2_per_um3": {"400 to 700 nm": 13, "700 to 1350 nm": 5.6}, "mean_interband_ε2_from_800_to_2500_nm": 13}, "ground_state": {"method": "r²SCAN", "program": "dft", "energy_above_hull_meV_per_atom": 51, "magnetic_order": "none"}, "notes_on_the_results": {"notes": ["The free electrons' plasma energy is 3.24 eV (3.9 along a, 2.4 along b and 3.2 along c). The plasmon is given for light polarised along a, where the crystal conducts best. That polarisation's ε₁ first rises through zero at 0.88 eV, but with an ε₂ of 16 that is too damped to count as a plasmon. The lowest zero that is sharp, or has little loss, is the plasmon at 14.32 eV.", "Up to 8 eV, the mean ε₂ of the transitions between bands has local peaks of 17 at 1.0 eV, 17 at 1.7 eV and 15 at 3.6 eV. For light polarised along a, the ε₂ of the transitions between bands is already over 1 at 0.3 eV, the lowest energy that is looked at, so no onset is given. A clear window, in which it stays under 1 just above the plasmon, is looked for only where the plasmon lies under 5 eV.", "At 633 nm, depending on the polarisation, it reflects 48% along a, 39% along b and 47% along c, a contrast of 9 points.", "The absorption of a small sphere of it in water has no strong, clear peak between 0.5 and 5 eV, but rises to 56 μm² per μm³ by 5 eV. The sphere's plasmon needs ε₁ near −3.5 and a small ε₂.", "From 3.58 eV to 5.33 eV, ε₁ is negative for one polarisation and positive for another, and that is the widest of several such stretches. But to count as hyperbolic it has to be larger in size than ε₂ in both, and no such range is 0.05 eV wide. Within that stretch it comes nearest at 4.80 eV, where ε is −2.7 + 8.7i along a, 2.0 + 7.9i along b and −2.5 + 9.2i along c."]}, "run_times": {"this_property": ["r²SCAN single point with independent-particle optics (12 atoms, 256 k-points, 144 bands, k·p interpolation between the k-points): 63 s on 4 vCPUs (AMD EPYC)."]}}